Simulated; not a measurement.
{"material": "amorphous Mg₀.₈Ga₀.₂O₁.₁ on Si", "family": "amorphous insulators on silicon, germanium and other cubic channels", "design": {"channel": "Si", "host": "Mg", "guest": "Ga", "share": 0.2, "nitrogen": 0}, "what": "one periodic stack of amorphous Mg₀.₈Ga₀.₂O₁.₁ and Si(001), with two interfaces", "formula": "Ga14Mg56O93Si88", "method": "A stack is periodic, with two abrupt interfaces on Si(001), and has no native oxide, interlayer, hydrogen or fixed charge. The insulator has just enough extra anions to take the electrons of the faces' cut bonds. The insulator was melted and quenched between the faces by the learned potential PET-MAD, with every mass set to 25 u, under restraints that keep the channel whole, its back bonds free of anions, the anions apart and the film unpolarised. Then r²SCAN relaxed it for up to about eight steps at one k-point, with the channel's inner planes held, and lined up the two sides by the potentials at their atoms. The insulator's edges are medians over 6 cells of the glass alone, which PET-MAD quenched and r²SCAN relaxed. They are from PBE0 with 1/ε∞ of exact exchange, in one snapshot of PET-MAD's zero-point and 300 K vibrations. The channel's edges are HSE06's at r²SCAN's lattice, with the valence edge raised as spin–orbit coupling raises r²SCAN's. The code is our DFT code, but for the channel's lattice and spin–orbit shift and the glass's ε∞, which are VASP's.", "check_against_measurements": {"summary": "This method failed its check, against internal photoemission from one group on 12 channels and photoemission from seven groups on silicon. Between channels, a change in the insulator's conduction edge over the channel's valence edge was 0.68 eV off (root mean square), where 0.5 was allowed and predicting no change gives 0.70. A change of insulator was 0.69 eV off for electrons, against 0.64, and 0.87 for holes, against 0.92. Without silica, both were about twice as far off as predicting no change. Against internal photoemission, the conduction edges of insulators other than silica lay 0.5 eV too low on silicon, on average, and 0.5 eV too high on germanium. Barriers for holes were 0.7 eV too high on average, and Al₂O₃'s and HfO₂'s on silicon 0.9 to 2.3 eV too high. Nine of the alloy channels weren't compared, SiGe among them. The channel's gap, which the barrier for electrons subtracts, is unchecked, as are the density, the permittivity and the bonds.", "properties": {}}, "caveats": ["The potential feels no long-range field, and it sets where the ions near the interface end up, and so the interface's dipole. Melting eight pairs again in r²SCAN moved their mean barriers by up to 0.7 eV, and the standard errors leave that out.", "A stack has a gap if r²SCAN gives it over 0.3 eV at its one k-point. The others are averaged in, and the mean is unsound if they are the majority.", "By our own rule, a cell is partly crystallised if its cations' strongest Bragg peak is over half a perfect crystal's. Glassy ones have 0.15 to 0.4 of it, and some lie between.", "The hybrid's gaps of these glasses can miss those of real films by about 2 eV either way. Silica's is 9.9 eV against a measured 8.9 (Afanas'ev and Stesmans, 2000)."], "against_photoemission": "This very pair wasn't compared. In the check's MgO on Si, the insulator's conduction edge over the channel's valence edge is 0.80 eV below one group's measured value, and the barrier for holes is 0.31 eV above what follows from that group's gap of the insulator. This design may miss by another amount.", "this_stack": {"electron_barrier_ev": 0.712, "hole_barrier_ev": 3.508, "r2scan_gap_at_one_k_point_ev": 1.11}, "mean_of_all_stacks": {"electron_barrier_ev": 0.791, "hole_barrier_ev": 3.429, "percent_with_a_gap": 90.0}, "partly_crystallised": false, "strongest_bragg_peak_of_the_cations": 0.246, "mean_atom_of_the_channel_faces": {"bonds_to_insulator_anions": 2.062, "bonds_to_insulator_cations": 0.312, "bonds_along_the_face": 0.0, "share_with_under_four_bonds": 0.0}, "largest_force_left_ev_angstrom": 0.057, "quench_ps": 14.7, "structure_from_learned_potential": {"lattice_angstrom": [[10.88, 0.0, 0.0], [0.0, 10.88, 0.0], [0.0, 0.0, 32.468]], "sites_fractional": [["Si", 0.0283, 0.0333, 0.4152], ["Si", 0.2314, 0.2404, 0.4188], ["Si", 0.9659, 0.4957, 0.426], ["Si", 0.2367, 0.7297, 0.4282], ["Si", 0.5353, 0.0205, 0.4172], ["Si", 0.7551, 0.2675, 0.4228], ["Si", 0.5253, 0.5328, 0.4242], ["Si", 0.7378, 0.7289, 0.4162], ["Si", 0.1182, 0.3875, 0.3819], ["Si", 0.3821, 0.1308, 0.379], ["Si", 0.129, 0.8699, 0.3809], ["Si", 0.3792, 0.6354, 0.3815], ["Si", 0.6205, 0.3791, 0.38], ["Si", 0.877, 0.1387, 0.3775], ["Si", 0.6265, 0.8707, 0.3756], ["Si", 0.8762, 0.6234, 0.3754], ["Si", 0.0046, 0.2587, 0.3357], ["Si", 0.2545, 0.9982, 0.3376], ["Si", 0.0025, 0.7527, 0.336], ["Si", 0.2524, 0.5045, 0.3388], ["Si", 0.5006, 0.2547, 0.3356], ["Si", 0.7545, 0.0029, 0.3361], ["Si", 0.4989, 0.7499, 0.3349], ["Si", 0.7483, 0.4977, 0.3354], ["Si", 0.125, 0.125, 0.2932], ["Si", 0.375, 0.375, 0.2932], ["Si", 0.125, 0.625, 0.2932], ["Si", 0.375, 0.875, 0.2932], ["Si", 0.625, 0.125, 0.2932], ["Si", 0.875, 0.375, 0.2932], ["Si", 0.625, 0.625, 0.2932], ["Si", 0.875, 0.875, 0.2932], ["Si", 0.0, 0.0, 0.2513], ["Si", 0.25, 0.25, 0.2513], ["Si", 0.0, 0.5, 0.2513], ["Si", 0.25, 0.75, 0.2513], ["Si", 0.5, 0.0, 0.2513], ["Si", 0.75, 0.25, 0.2513], ["Si", 0.5, 0.5, 0.2513], ["Si", 0.75, 0.75, 0.2513], ["Si", 0.125, 0.375, 0.2094], ["Si", 0.375, 0.125, 0.2094], ["Si", 0.125, 0.875, 0.2094], ["Si", 0.375, 0.625, 0.2094], ["Si", 0.625, 0.375, 0.2094], ["Si", 0.875, 0.125, 0.2094], ["Si", 0.625, 0.875, 0.2094], ["Si", 0.875, 0.625, 0.2094], ["Si", 0.0, 0.25, 0.1675], ["Si", 0.25, 0.0, 0.1675], ["Si", 0.0, 0.75, 0.1675], ["Si", 0.25, 0.5, 0.1675], ["Si", 0.5, 0.25, 0.1675], ["Si", 0.75, 0.0, 0.1675], ["Si", 0.5, 0.75, 0.1675], ["Si", 0.75, 0.5, 0.1675], ["Si", 0.125, 0.125, 0.1257], ["Si", 0.375, 0.375, 0.1257], ["Si", 0.125, 0.625, 0.1257], ["Si", 0.375, 0.875, 0.1257], ["Si", 0.625, 0.125, 0.1257], ["Si", 0.875, 0.375, 0.1257], ["Si", 0.625, 0.625, 0.1257], ["Si", 0.875, 0.875, 0.1257], ["Si", 0.9999, 0.0005, 0.0832], ["Si", 0.2489, 0.2507, 0.0822], ["Si", 0.002, 0.4963, 0.083], ["Si", 0.2465, 0.7538, 0.085], ["Si", 0.5062, 0.9919, 0.0833], ["Si", 0.7513, 0.249, 0.0853], ["Si", 0.4989, 0.5005, 0.0831], ["Si", 0.7495, 0.7479, 0.0819], ["Si", 0.1216, 0.3708, 0.0378], ["Si", 0.3766, 0.1172, 0.044], ["Si", 0.1219, 0.8743, 0.0411], ["Si", 0.3684, 0.6289, 0.0438], ["Si", 0.6293, 0.3731, 0.0434], ["Si", 0.8725, 0.1243, 0.0426], ["Si", 0.6271, 0.8663, 0.0367], ["Si", 0.8733, 0.6181, 0.0412], ["Si", 0.9758, 0.2567, 0.997], ["Si", 0.2725, 0.9764, 0.0013], ["Si", 0.0078, 0.7335, 0.0003], ["Si", 0.222, 0.5316, 0.0014], ["Si", 0.5248, 0.2223, 0.0062], ["Si", 0.739, 0.0166, 0.998], ["Si", 0.4747, 0.7562, 0.9968], ["Si", 0.772, 0.4706, 0.9992], ["O", 0.9912, 0.524, 0.6722], ["Mg", 0.8462, 0.107, 0.5448], ["O", 0.3082, 0.8468, 0.5605], ["Mg", 0.9156, 0.7253, 0.5002], ["Ga", 0.4306, 0.3838, 0.7591], ["Mg", 0.7514, 0.0506, 0.8213], ["O", 0.2599, 0.7615, 0.9032], ["O", 0.394, 0.2694, 0.7995], ["Ga", 0.0969, 0.3406, 0.8767], ["Mg", 0.283, 0.489, 0.4779], ["O", 0.669, 0.0892, 0.4302], ["O", 0.9609, 0.7786, 0.9553], ["O", 0.7012, 0.7362, 0.8937], ["O", 0.4806, 0.2661, 0.9616], ["Mg", 0.0416, 0.3638, 0.6529], ["O", 0.2742, 0.3062, 0.4632], ["O", 0.5582, 0.0063, 0.8251], ["Mg", 0.7927, 0.9699, 0.4581], ["O", 0.7672, 0.9171, 0.7774], ["O", 0.6101, 0.9072, 0.5959], ["O", 0.3664, 0.142, 0.6825], ["O", 0.9692, 0.9905, 0.4589], ["Mg", 0.7022, 0.0597, 0.7079], ["Mg", 0.3547, 0.3553, 0.8527], ["Mg", 0.2352, 0.1756, 0.7255], ["O", 0.4701, 0.8006, 0.7459], ["Mg", 0.7964, 0.3463, 0.5812], ["O", 0.2733, 0.0182, 0.8621], ["Mg", 0.1367, 0.3685, 0.7783], ["O", 0.2211, 0.3825, 0.6359], ["O", 0.9064, 0.2807, 0.5273], ["Mg", 0.6051, 0.1236, 0.4903], ["Mg", 0.7337, 0.306, 0.7592], ["Mg", 0.539, 0.1619, 0.7843], ["Mg", 0.1568, 0.1425, 0.9211], ["O", 0.4985, 0.6873, 0.9534], ["Mg", 0.6317, 0.7899, 0.6494], ["O", 0.0549, 0.8198, 0.529], ["O", 0.8076, 0.7942, 0.4542], ["O", 0.7007, 0.4817, 0.8696], ["O", 0.5696, 0.636, 0.6755], ["O", 0.0371, 0.5195, 0.7748], ["O", 0.7142, 0.4649, 0.5359], ["Mg", 0.8192, 0.4118, 0.9112], ["O", 0.4712, 0.4032, 0.5871], ["Mg", 0.3587, 0.622, 0.9192], ["O", 0.7003, 0.2796, 0.4713], ["O", 0.487, 0.001, 0.4639], ["O", 0.5391, 0.6426, 0.5903], ["O", 0.2414, 0.2911, 0.9036], ["O", 0.118, 0.6349, 0.9839], ["Mg", 0.4628, 0.8061, 0.5843], ["O", 0.7239, 0.5121, 0.9549], ["Mg", 0.2955, 0.4316, 0.5785], ["O", 0.2904, 0.501, 0.9591], ["O", 0.6269, 0.1182, 0.9887], ["Ga", 0.4351, 0.0735, 0.8615], ["O", 0.8026, 0.6703, 0.7181], ["O", 0.1824, 0.5995, 0.4447], ["Mg", 0.277, 0.0164, 0.5725], ["Ga", 0.2927, 0.4562, 0.6815], ["O", 0.2711, 0.3685, 0.7321], ["Mg", 0.7102, 0.0525, 0.6141], ["O", 0.4754, 0.4996, 0.4724], ["O", 0.8212, 0.1898, 0.7252], ["O", 0.2148, 0.2882, 0.5506], ["O", 0.1655, 0.0382, 0.6178], ["Mg", 0.8212, 0.5708, 0.6631], ["Mg", 0.7257, 0.6082, 0.5769], ["O", 0.7525, 0.4758, 0.7603], ["O", 0.0501, 0.7549, 0.7336], ["Ga", 0.6745, 0.8595, 0.5409], ["O", 0.7587, 0.91, 0.6774], ["O", 0.0923, 0.2002, 0.6858], ["O", 0.4903, 0.2282, 0.876], ["O", 0.0383, 0.1733, 0.8727], ["Mg", 0.3903, 0.9021, 0.5006], ["Mg", 0.1682, 0.6369, 0.7568], ["O", 0.2741, 0.0491, 0.5125], ["O", 0.9826, 0.4581, 0.8875], ["O", 0.8665, 0.9789, 0.5979], ["Mg", 0.9196, 0.8366, 0.8295], ["O", 0.401, 0.1213, 0.5994], ["Mg", 0.407, 0.9538, 0.7195], ["Ga", 0.5936, 0.8859, 0.7782], ["Mg", 0.0922, 0.7073, 0.92], ["Mg", 0.6125, 0.5818, 0.9142], ["Mg", 0.4288, 0.6886, 0.7928], ["O", 0.6392, 0.6272, 0.4345], ["O", 0.2336, 0.0227, 0.9557], ["Mg", 0.377, 0.3696, 0.9317], ["O", 0.8654, 0.3791, 0.4321], ["O", 0.7265, 0.0029, 0.5131], ["O", 0.1839, 0.4088, 0.8334], ["Ga", 0.8825, 0.5825, 0.76], ["O", 0.0328, 0.7366, 0.8657], ["O", 0.2565, 0.7154, 0.8005], ["O", 0.4562, 0.4238, 0.6712], ["Mg", 0.856, 0.843, 0.7274], ["Ga", 0.1055, 0.9037, 0.7537], ["Mg", 0.6039, 0.8681, 0.8695], ["O", 0.7467, 0.2368, 0.9049], ["O", 0.785, 0.7367, 0.5404], ["Mg", 0.633, 0.579, 0.7303], ["Mg", 0.8402, 0.41, 0.4947], ["O", 0.4729, 0.5442, 0.7604], ["Mg", 0.0077, 0.5726, 0.8384], ["O", 0.9687, 0.3057, 0.6038], ["Mg", 0.0388, 0.9349, 0.5832], ["O", 0.074, 0.9266, 0.8086], ["O", 0.5559, 0.0275, 0.7433], ["Mg", 0.5267, 0.236, 0.5772], ["O", 0.9498, 0.5516, 0.4732], ["Mg", 0.0777, 0.6792, 0.6766], ["Mg", 0.3391, 0.914, 0.9209], ["Ga", 0.8661, 0.8507, 0.635], ["Mg", 0.1253, 0.0922, 0.8266], ["Mg", 0.5122, 0.2583, 0.6832], ["Mg", 0.6518, 0.3122, 0.8581], ["O", 0.2973, 0.5655, 0.5339], ["O", 0.719, 0.4662, 0.6244], ["O", 0.5786, 0.7558, 0.8194], ["O", 0.3744, 0.8691, 0.9854], ["Mg", 0.2106, 0.73, 0.5278], ["O", 0.6063, 0.1219, 0.6582], ["Mg", 0.102, 0.9796, 0.4999], ["Ga", 0.3135, 0.2108, 0.5099], ["O", 0.866, 0.6679, 0.8102], ["Ga", 0.0458, 0.2464, 0.5573], ["O", 0.0969, 0.1906, 0.7715], ["O", 0.2298, 0.9818, 0.7254], ["O", 0.7854, 0.7083, 0.6267], ["Ga", 0.9818, 0.1541, 0.7282], ["O", 0.4391, 0.49, 0.8906], ["O", 0.2705, 0.804, 0.4706], ["O", 0.5613, 0.2905, 0.7388], ["Mg", 0.8803, 0.1153, 0.9075], ["O", 0.0096, 0.1857, 0.955], ["O", 0.2533, 0.6189, 0.6963], ["O", 0.7947, 0.9894, 0.9528], ["O", 0.8306, 0.9618, 0.8677], ["O", 0.9831, 0.9843, 0.7208], ["Ga", 0.4608, 0.0381, 0.6442], ["O", 0.0329, 0.8307, 0.6443], ["O", 0.4816, 0.2344, 0.5174], ["O", 0.4477, 0.8767, 0.6621], ["Mg", 0.5901, 0.156, 0.9254], ["Mg", 0.1022, 0.9882, 0.6707], ["O", 0.0331, 0.0788, 0.5447], ["O", 0.7012, 0.1905, 0.5758], ["Mg", 0.8276, 0.8413, 0.9182], ["Mg", 0.5849, 0.3812, 0.5042], ["O", 0.8779, 0.3681, 0.9845], ["Mg", 0.4792, 0.6151, 0.5307], ["O", 0.6983, 0.2165, 0.8094], ["Mg", 0.4184, 0.705, 0.6971], ["Mg", 0.191, 0.8134, 0.8453], ["O", 0.503, 0.983, 0.906], ["Mg", 0.2454, 0.1936, 0.635], ["Ga", 0.5488, 0.5066, 0.6284], ["O", 0.5231, 0.794, 0.5235], ["Mg", 0.7129, 0.6376, 0.8398], ["O", 0.1383, 0.1271, 0.4325]]}, "structure_after_r2scan": {"lattice_angstrom": [[10.88, 0.0, 0.0], [0.0, 10.88, 0.0], [0.0, 0.0, 32.468]], "sites_fractional": [["Si", 0.0252, 0.0346, 0.4139], ["Si", 0.23, 0.2414, 0.4165], ["Si", 0.9632, 0.4938, 0.4241], ["Si", 0.2339, 0.7315, 0.4267], ["Si", 0.533, 0.0213, 0.416], ["Si", 0.7514, 0.2672, 0.4212], ["Si", 0.5235, 0.5335, 0.4232], ["Si", 0.7356, 0.729, 0.4148], ["Si", 0.1173, 0.3893, 0.3808], ["Si", 0.3808, 0.1312, 0.3782], ["Si", 0.1251, 0.8702, 0.3803], ["Si", 0.3779, 0.6376, 0.3811], ["Si", 0.6174, 0.3797, 0.3794], ["Si", 0.8746, 0.1396, 0.3765], ["Si", 0.6248, 0.8719, 0.3748], ["Si", 0.8744, 0.6235, 0.3745], ["Si", 0.0045, 0.2583, 0.3351], ["Si", 0.2532, 0.9973, 0.3372], ["Si", 0.0015, 0.752, 0.3352], ["Si", 0.2526, 0.5055, 0.3381], ["Si", 0.5004, 0.2542, 0.335], ["Si", 0.7539, 0.003, 0.3355], ["Si", 0.4989, 0.7492, 0.3343], ["Si", 0.7468, 0.497, 0.3349], ["Si", 0.125, 0.125, 0.2932], ["Si", 0.375, 0.375, 0.2932], ["Si", 0.125, 0.625, 0.2932], ["Si", 0.375, 0.875, 0.2932], ["Si", 0.625, 0.125, 0.2932], ["Si", 0.875, 0.375, 0.2932], ["Si", 0.625, 0.625, 0.2932], ["Si", 0.875, 0.875, 0.2932], ["Si", 0.0, 0.0, 0.2513], ["Si", 0.25, 0.25, 0.2513], ["Si", 0.0, 0.5, 0.2513], ["Si", 0.25, 0.75, 0.2513], ["Si", 0.5, 0.0, 0.2513], ["Si", 0.75, 0.25, 0.2513], ["Si", 0.5, 0.5, 0.2513], ["Si", 0.75, 0.75, 0.2513], ["Si", 0.125, 0.375, 0.2094], ["Si", 0.375, 0.125, 0.2094], ["Si", 0.125, 0.875, 0.2094], ["Si", 0.375, 0.625, 0.2094], ["Si", 0.625, 0.375, 0.2094], ["Si", 0.875, 0.125, 0.2094], ["Si", 0.625, 0.875, 0.2094], ["Si", 0.875, 0.625, 0.2094], ["Si", 0.0, 0.25, 0.1675], ["Si", 0.25, 0.0, 0.1675], ["Si", 0.0, 0.75, 0.1675], ["Si", 0.25, 0.5, 0.1675], ["Si", 0.5, 0.25, 0.1675], ["Si", 0.75, 0.0, 0.1675], ["Si", 0.5, 0.75, 0.1675], ["Si", 0.75, 0.5, 0.1675], ["Si", 0.125, 0.125, 0.1257], ["Si", 0.375, 0.375, 0.1257], ["Si", 0.125, 0.625, 0.1257], ["Si", 0.375, 0.875, 0.1257], ["Si", 0.625, 0.125, 0.1257], ["Si", 0.875, 0.375, 0.1257], ["Si", 0.625, 0.625, 0.1257], ["Si", 0.875, 0.875, 0.1257], ["Si", 0.0, 0.0004, 0.0832], ["Si", 0.2493, 0.2503, 0.0821], ["Si", 0.0018, 0.496, 0.0828], ["Si", 0.2473, 0.7529, 0.0846], ["Si", 0.5059, 0.9917, 0.0829], ["Si", 0.7509, 0.2488, 0.0848], ["Si", 0.4995, 0.4993, 0.0831], ["Si", 0.7501, 0.7472, 0.082], ["Si", 0.1212, 0.3698, 0.0374], ["Si", 0.376, 0.1172, 0.0432], ["Si", 0.1214, 0.8741, 0.0406], ["Si", 0.3688, 0.6261, 0.0433], ["Si", 0.6277, 0.3719, 0.0423], ["Si", 0.8719, 0.1227, 0.0421], ["Si", 0.6276, 0.8649, 0.0364], ["Si", 0.8718, 0.6168, 0.0407], ["Si", 0.9737, 0.2559, 0.997], ["Si", 0.2733, 0.9743, 0.0007], ["Si", 0.007, 0.7326, 0.0003], ["Si", 0.2209, 0.531, 0.0011], ["Si", 0.5245, 0.2203, 0.0048], ["Si", 0.7382, 0.0157, 0.9975], ["Si", 0.4759, 0.753, 0.9969], ["Si", 0.7715, 0.4688, 0.9984], ["O", 0.9912, 0.5215, 0.6688], ["Mg", 0.8465, 0.1015, 0.543], ["O", 0.301, 0.8503, 0.5594], ["Mg", 0.912, 0.7221, 0.4985], ["Ga", 0.4293, 0.3844, 0.7578], ["Mg", 0.7516, 0.0457, 0.8177], ["O", 0.2645, 0.7604, 0.9028], ["O", 0.3929, 0.2709, 0.7979], ["Ga", 0.0943, 0.3318, 0.8753], ["Mg", 0.2827, 0.49, 0.4762], ["O", 0.6666, 0.0921, 0.4282], ["O", 0.9605, 0.7776, 0.9547], ["O", 0.7004, 0.7295, 0.8918], ["O", 0.4791, 0.263, 0.9599], ["Mg", 0.0404, 0.3605, 0.6505], ["O", 0.2738, 0.3069, 0.4608], ["O", 0.5577, 0.0028, 0.8223], ["Mg", 0.7914, 0.9686, 0.4561], ["O", 0.757, 0.9238, 0.7697], ["O", 0.6063, 0.9094, 0.5937], ["O", 0.3651, 0.1364, 0.681], ["O", 0.9678, 0.9922, 0.458], ["Mg", 0.7028, 0.0513, 0.7084], ["Mg", 0.3533, 0.3501, 0.8522], ["Mg", 0.2337, 0.1721, 0.7241], ["O", 0.4634, 0.8019, 0.7437], ["Mg", 0.7967, 0.3433, 0.5791], ["O", 0.2761, 0.0082, 0.8554], ["Mg", 0.1371, 0.364, 0.7766], ["O", 0.2202, 0.3787, 0.6334], ["O", 0.9062, 0.2737, 0.5246], ["Mg", 0.6042, 0.1239, 0.489], ["Mg", 0.7341, 0.3055, 0.7579], ["Mg", 0.5369, 0.1624, 0.7827], ["Mg", 0.1535, 0.1401, 0.9225], ["O", 0.4981, 0.6869, 0.9526], ["Mg", 0.6277, 0.7813, 0.6453], ["O", 0.0498, 0.8152, 0.5279], ["O", 0.8073, 0.7933, 0.4526], ["O", 0.6985, 0.4759, 0.8682], ["O", 0.5701, 0.6299, 0.6753], ["O", 0.0382, 0.5153, 0.7729], ["O", 0.7187, 0.4637, 0.5346], ["Mg", 0.8168, 0.407, 0.9103], ["O", 0.4739, 0.4178, 0.5774], ["Mg", 0.3594, 0.6188, 0.9192], ["O", 0.6983, 0.2808, 0.4699], ["O", 0.4874, 0.9983, 0.4628], ["O", 0.5386, 0.65, 0.5929], ["O", 0.2395, 0.2849, 0.9025], ["O", 0.1183, 0.6358, 0.9833], ["Mg", 0.4554, 0.8106, 0.5838], ["O", 0.7236, 0.5098, 0.9538], ["Mg", 0.2911, 0.4284, 0.5758], ["O", 0.2858, 0.4992, 0.958], ["O", 0.6264, 0.1165, 0.987], ["Ga", 0.4353, 0.065, 0.8594], ["O", 0.8049, 0.6642, 0.7169], ["O", 0.1829, 0.599, 0.4424], ["Mg", 0.2713, 0.0225, 0.57], ["Ga", 0.2942, 0.4518, 0.6787], ["O", 0.2721, 0.3652, 0.7294], ["Mg", 0.7087, 0.0523, 0.6122], ["O", 0.4738, 0.4974, 0.471], ["O", 0.8204, 0.1898, 0.7229], ["O", 0.2135, 0.2854, 0.5478], ["O", 0.1643, 0.0368, 0.6169], ["Mg", 0.8206, 0.5676, 0.6615], ["Mg", 0.7277, 0.6065, 0.575], ["O", 0.7505, 0.4763, 0.7625], ["O", 0.0521, 0.7508, 0.7313], ["Ga", 0.668, 0.857, 0.5387], ["O", 0.7556, 0.9039, 0.6751], ["O", 0.0916, 0.1983, 0.6841], ["O", 0.4893, 0.2205, 0.8732], ["O", 0.0378, 0.1629, 0.8721], ["Mg", 0.3876, 0.8998, 0.499], ["Mg", 0.1693, 0.6335, 0.755], ["O", 0.2735, 0.0486, 0.5097], ["O", 0.9783, 0.448, 0.8848], ["O", 0.8652, 0.9776, 0.5961], ["Mg", 0.9262, 0.8285, 0.8321], ["O", 0.4, 0.1236, 0.5978], ["Mg", 0.4017, 0.9546, 0.7162], ["Ga", 0.5869, 0.8873, 0.7751], ["Mg", 0.0974, 0.7104, 0.9208], ["Mg", 0.6117, 0.5771, 0.913], ["Mg", 0.4285, 0.6885, 0.791], ["O", 0.6372, 0.628, 0.4333], ["O", 0.237, 0.0181, 0.9542], ["Mg", 0.3717, 0.367, 0.9316], ["O", 0.8649, 0.3756, 0.4303], ["O", 0.7235, 1.0, 0.5112], ["O", 0.1809, 0.4017, 0.8321], ["Ga", 0.8833, 0.5803, 0.7599], ["O", 0.0414, 0.7298, 0.8656], ["O", 0.256, 0.7111, 0.7992], ["O", 0.4548, 0.4119, 0.6644], ["Mg", 0.8532, 0.8387, 0.7248], ["Ga", 0.1017, 0.9003, 0.7522], ["Mg", 0.6135, 0.8666, 0.8664], ["O", 0.7447, 0.232, 0.9033], ["O", 0.7805, 0.7362, 0.5385], ["Mg", 0.634, 0.5774, 0.7303], ["Mg", 0.8404, 0.4056, 0.4928], ["O", 0.4696, 0.545, 0.7578], ["Mg", 0.0141, 0.5668, 0.838], ["O", 0.9688, 0.3028, 0.6011], ["Mg", 0.0389, 0.9294, 0.5818], ["O", 0.0697, 0.922, 0.8071], ["O", 0.5467, 0.0313, 0.7407], ["Mg", 0.5235, 0.2408, 0.575], ["O", 0.9484, 0.5488, 0.4715], ["Mg", 0.0775, 0.6756, 0.6745], ["Mg", 0.3493, 0.9057, 0.9226], ["Ga", 0.8633, 0.8488, 0.633], ["Mg", 0.1256, 0.0863, 0.8251], ["Mg", 0.5122, 0.2506, 0.6829], ["Mg", 0.6513, 0.3064, 0.8564], ["O", 0.2908, 0.5654, 0.5328], ["O", 0.7174, 0.4633, 0.6225], ["O", 0.5826, 0.7536, 0.8159], ["O", 0.3766, 0.8673, 0.9853], ["Mg", 0.2068, 0.7294, 0.5265], ["O", 0.6069, 0.1169, 0.6572], ["Mg", 0.1024, 0.9728, 0.4982], ["Ga", 0.3128, 0.2097, 0.5068], ["O", 0.8701, 0.6667, 0.8098], ["Ga", 0.0459, 0.2415, 0.5549], ["O", 0.0956, 0.1866, 0.7699], ["O", 0.2253, 0.979, 0.7239], ["O", 0.786, 0.7043, 0.6246], ["Ga", 0.9802, 0.151, 0.7263], ["O", 0.4365, 0.4854, 0.8899], ["O", 0.2619, 0.8074, 0.4695], ["O", 0.5614, 0.2947, 0.7372], ["Mg", 0.8775, 0.1116, 0.9078], ["O", 0.0069, 0.1849, 0.9545], ["O", 0.2553, 0.6147, 0.6931], ["O", 0.7927, 0.9871, 0.9518], ["O", 0.8213, 0.9513, 0.8652], ["O", 0.98, 0.981, 0.719], ["Ga", 0.4626, 0.0356, 0.6414], ["O", 0.0305, 0.8278, 0.6423], ["O", 0.48, 0.233, 0.5153], ["O", 0.4444, 0.8732, 0.6585], ["Mg", 0.5878, 0.1522, 0.9238], ["Mg", 0.1006, 0.9838, 0.6692], ["O", 0.0361, 0.0732, 0.5435], ["O", 0.6979, 0.19, 0.5737], ["Mg", 0.8202, 0.8343, 0.9197], ["Mg", 0.5838, 0.3824, 0.504], ["O", 0.8765, 0.3663, 0.9832], ["Mg", 0.4736, 0.6051, 0.5354], ["O", 0.6984, 0.2124, 0.8072], ["Mg", 0.4186, 0.7031, 0.6953], ["Mg", 0.1975, 0.8122, 0.8446], ["O", 0.5065, 0.9774, 0.9037], ["Mg", 0.2434, 0.1898, 0.6352], ["Ga", 0.5496, 0.5062, 0.6267], ["O", 0.5159, 0.7878, 0.5234], ["Mg", 0.7134, 0.6304, 0.8378], ["O", 0.1353, 0.1296, 0.4298]]}, "definitions": "The barrier for holes is the channel's valence edge less the insulator's, and that for electrons is the insulator's conduction edge less the channel's. By our own rule, the glass's valence edge passes over one filled level for every 20 anions, which in oxides usually puts it 0.2 to 0.7 eV under the highest, and with nitrogen can put it further. Its conduction edge passes over up to as many empty levels that are spread over fewer than ten atoms.", "run_times": ["r²SCAN and HSE06 on the channel's crystal in our DFT code (8 atoms): 26 s on 16 vCPUs (Intel Xeon).", "melt, quench and vibrations of the glass with PET-MAD, 6 runs (126 atoms): 2,726 to 3,379 s each on 4 vCPUs (AMD EPYC).", "r²SCAN relaxation of the glass in our DFT code, 6 runs (126 atoms): 96 to 227 s each on 16 vCPUs (AMD EPYC).", "levels of the glass in our DFT code, once with HSE06 and twice with dielectric-dependent PBE0, 6 runs (126 atoms): 321 to 551 s each on 16 vCPUs (AMD EPYC).", "melt and quench of the insulator on the channel with PET-MAD, 10 runs (251 atoms): 647 to 2,565 s each on 16 vCPUs (AMD EPYC, Intel Xeon).", "r²SCAN relaxation of the stack in our DFT code, 10 runs (251 atoms): 92 to 632 s each on 16 vCPUs (AMD EPYC, Intel Xeon)."]}